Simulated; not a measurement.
{"property": "how strain changes a hop's barrier", "host": "zinc-blende ZnS", "formula": "ZnS", "defect": "an interstitial Ge", "symbol": "Ge_i", "method": "Plane-wave PAW DFT, in a supercell of 256 sites with one k-point away from Γ, Gaussian smearing of 0.01 eV and no symmetry, at 0 K and without vibrations, dispersion or spin–orbit coupling. The starts are the lowest form and the highest saddle of the lowest path for long-range travel that a search with elastic bands had found in r²SCAN, without strain and with an older build. r²SCAN relaxed the atoms to 0.005 eV/Å without strain, and to 0.01 at each strain of the series. The saddle, to twice those forces, came from a minimum-mode search that tested its curvature and order once but not its ends, and was mostly followed by relaxations across that mode and our own Newton steps along it. HSE06, PBEsol and DD-r²SCAN each moved the atoms again, without strain. Each method has its own lattice and elastic constants, and its cutoff's middle is 450 eV in r²SCAN, 390 eV in HSE06, 390 eV in PBEsol and 450 eV in DD-r²SCAN. DD-r²SCAN is a dielectric-dependent global hybrid on r²SCAN, whose 18.4% of exact exchange is the inverse of r²SCAN's optical permittivity. Each relaxed cell was searched for lower electronic states. A strained one starts from the unstrained structure and magnetic order, so another form may come lower under strain. Dipoles come from the stress less the perfect supercell's, averaged over the defect's own symmetry.", "known_error": "This kind missed its check against measurements. The main methods missed five measured migration volumes, all small, by 93% of their mean size on average. Only one was in a host with a gap, germanium, where r²SCAN has the right sign but over twice the size. No saddle's anisotropy was checked. A migration volume can depend on the supercell's size, mostly in oxides and Ge. In r²SCAN a larger supercell changed 13 of 77 migration volumes by over 10% and 0.5 Å³, with a median of 19% among those. Ten of them were among the 32 in oxides, and two among the five in Ge.", "definitions": "Strain and stress are positive in tension. The conventional cell's a lies along x and its b in the plane of x and y, and tensors are listed as xx, yy, zz, yz, xz and xy. The elastic dipole is minus the formation energy's slope in the strain, with the atoms' chemical potentials fixed. The relaxation volume is that energy's slope in the pressure, where 1 Å³ is 6.24 meV/GPa. It's the crystal's change of volume at a fixed number of sites. An atom's listed neighbours are only its nearest, and may leave out bonds that are over about a tenth longer. The barrier is the saddle's energy over the lowest form's, which needn't lie beside it, and leaves out the defect's formation. The migration dipole is the saddle's less the mean over the lowest form's orientations, and a positive migration volume means that pressure raises the barrier. Under biaxial strain the crystal is a film on the named plane with a free face, and under uniaxial stress a bar along the named direction with free sides, both by linear elasticity. Slopes are for the printed orientation under each equivalent plane or direction. The series takes at each sign the one that lowers the energy most, as if the defect could turn, and does so for the form and the saddle separately, so it gives the easiest copy of this hop, which needn't be enough for long-range travel. The barrier's slopes hold only while a strain splits the lowest form's orientations by less than kT.", "notes": ["Another form lay within 0.15 eV of the lowest, and could fall below it under strain.", "This charge needn't be the stable one at a given Fermi level.", "At a biaxial strain of -2% in r²SCAN, the lowest form may have changed its form, as an atom moved 0.87 Å and its energy is 76 meV lower than the stresses account for.", "HSE06 has no value for the saddle, since an atom moved 0.73 Å from r²SCAN's structure.", "PBEsol has no value for the saddle, since an atom moved 0.50 Å from r²SCAN's structure.", "In r²SCAN the search for lower electronic states lowered the saddle by 0.03 eV, and the values are for that lower state.", "The series has no value for the saddle at a volume change of -1.5%, a volume change of +1.5%, a biaxial strain of -2%, a biaxial strain of -1%, a uniaxial strain of -1% and a uniaxial strain of +1%, since its run didn't start in the same electronic state.", "The series has no value for the saddle at a biaxial strain of +1% and a biaxial strain of +2%, since its run didn't finish."], "host_crystal": {"space_group": "F-43m", "a_b_c_Å": {"r²SCAN": [5.39, 5.39, 5.39], "HSE06": [5.425, 5.425, 5.425], "PBEsol": [5.357, 5.357, 5.357], "DD-r²SCAN": [5.393, 5.393, 5.393]}, "volume_per_atom_Å3": {"r²SCAN": 19.58, "HSE06": 19.96, "PBEsol": 19.21, "DD-r²SCAN": 19.61}, "bulk_modulus_GPa": {"r²SCAN": 79, "HSE06": 75, "PBEsol": 79, "DD-r²SCAN": 80}, "elastic_constants_in_r²SCAN_GPa": {"C11": 107, "C12": 64, "C44": 50}, "band_gap_eV": {"r²SCAN": 2.71, "HSE06": 3.28, "PBEsol": 2.09, "DD-r²SCAN": 3.93}, "gap_under_pressure_meV_per_GPa": {"r²SCAN": 58.5, "HSE06": 63.2, "PBEsol": 54.6, "DD-r²SCAN": 61.6}}, "lowest_form": {"charge": 0, "net_spin_μB": 0, "structure_in_r²SCAN": {"point_group_within_0.04_Å": "3m", "in_words": "One Ge lies between the sites, with 1 Zn at 2.26 Å and 3 S at 2.59 Å. One Zn has 1 S at 2.13 Å and 1 Ge at 2.26 Å, and lies 1.02 Å from a site of Zn, which in the perfect crystal has 4 neighbours at a mean 2.33 Å. The host's other largest moves are S by 0.82 Å, S by 0.41 Å, S by 0.41 Å and S by 0.41 Å.", "nearest_atoms_Å": ["Zn 0.65 0.65 0.65", "Ge -0.65 -0.65 -0.65", "S 1.88 1.88 1.88", "S -1.53 -1.53 1.62", "S 1.62 -1.53 -1.53", "S -1.53 1.62 -1.53"]}, "Bader_charges_and_volumes_in_r²SCAN": "Ge +0.47 e and 18.7 Å³; Zn +0.44 e and 20.0 Å³; the perfect host's S -0.97 e and 26.1 Å³; the perfect host's Zn +0.97 e and 13.1 Å³", "elastic_dipole_eV": {"r²SCAN": [15.6, 15.6, 15.6, 2.2, 2.2, 2.2], "HSE06": [15.0, 15.0, 15.0, 2.1, 2.1, 2.1], "PBEsol": [14.7, 14.7, 14.7, 1.9, 1.9, 1.9], "DD-r²SCAN": [15.9, 15.9, 15.9, 2.3, 2.3, 2.3]}, "relaxation_volume_Å3": {"r²SCAN": 31.8, "HSE06": 32.1, "PBEsol": 29.9, "DD-r²SCAN": 31.7}}, "saddle": {"charge": 0, "net_spin_μB": 0, "structure_in_r²SCAN": {"point_group_within_0.04_Å": "m", "in_words": "One Ge lies between the sites, with 1 S at 2.21 Å, 1 Zn at 2.33 Å and 2 Zn at 2.63 Å. One S lies between the sites, with 1 Ge at 2.21 Å, 1 Zn at 2.26 Å and 2 Zn at 2.52 Å. A site of S, which in the perfect crystal has 4 neighbours at a mean 2.33 Å, is empty, with 2 Zn at 2.52 Å and 2 Zn at 2.75 to 2.84 Å from its middle. The host's other largest moves are Zn by 0.51 Å and Zn by 0.41 Å.", "nearest_atoms_Å": ["Ge 0.10 -0.79 -0.79", "S 0.13 0.77 0.77", "Zn -1.78 1.62 1.62", "Zn -1.93 -1.60 -1.60", "Zn 1.29 -1.35 1.49", "Zn 1.29 1.49 -1.35"]}, "Bader_charges_and_volumes_in_r²SCAN": "Ge +0.32 e and 20.2 Å³; S -0.98 e and 24.5 Å³", "elastic_dipole_eV": {"r²SCAN": [14.5, 13.1, 13.1, 5.4, 1.2, 1.2], "DD-r²SCAN": [14.7, 13.2, 13.2, 5.4, 1.6, 1.6]}, "relaxation_volume_Å3": {"r²SCAN": 27.6, "DD-r²SCAN": 27.4}}, "hop": {"largest_moves_between_its_ends": "Ge by (0.2, -1.4, 1.4) Å and Zn by (-0.5, 0.7, -0.7) Å", "barrier_eV": {"r²SCAN": 0.62, "DD-r²SCAN": 0.57}, "migration_dipole_eV": {"r²SCAN": [-1.1, -2.6, -2.6, 5.4, 1.2, 1.2], "DD-r²SCAN": [-1.2, -2.7, -2.7, 5.4, 1.6, 1.6]}, "migration_volume_Å3": {"r²SCAN": -4.2, "DD-r²SCAN": -4.4}, "slopes_of_the_barrier": {"meV_per_%_of_biaxial_strain": {"(0 0 1), (0 1 0)": {"r²SCAN": 6, "DD-r²SCAN": 6}, "(1 0 0)": {"r²SCAN": 38, "DD-r²SCAN": 40}}, "meV_per_%_of_strain_under_uniaxial_stress": {"[1 1 0], [1 0 1]": {"r²SCAN": -8, "DD-r²SCAN": -13}, "[1 -1 0], [1 0 -1]": {"r²SCAN": 15, "DD-r²SCAN": 19}, "[0 1 1]": {"r²SCAN": -33, "DD-r²SCAN": -32}, "[0 1 -1]": {"r²SCAN": 72, "DD-r²SCAN": 73}}}, "classical_rates_with_an_assumed_prefactor_of_1e13_per_s": {"at_400_°C": {"log10_of_hops_per_s": {"r²SCAN": 8.3, "DD-r²SCAN": 8.7}, "factor_at_1_GPa_of_pressure": {"r²SCAN": 1.6, "DD-r²SCAN": 1.6}, "range_of_the_methods_in_decades": 0.4}}}, "agreement_of_the_methods": "Each of the defect's volumes and slopes has 2 to 4 methods. Of the 8 that aren't close to zero, they agree on every sign, and their range is a median 4% of the largest size.", "series_in_r²SCAN": {"hydrostatic_pressure": {"volume_change_%": [-1.5, 0.0, 1.5], "pressure_GPa": [1.22, 0.0, -1.14], "lowest_form": {"change_in_formation_energy_meV": [238, 0, -231], "mean_distance_from_Ge_to_its_1_nearest_Zn_Å": [2.251, 2.256, 2.261]}, "saddle": {"change_in_formation_energy_meV": [null, 0, null], "mean_distance_from_Ge_to_its_1_nearest_S_Å": [null, 2.211, null]}, "barrier_eV": [null, 0.624, null]}, "biaxial_strain_on_(0 0 1)_unless_another_is_named": {"strain_%": [-2.0, -1.0, 0.0, 1.0, 2.0], "stress_GPa": [-2.03, -0.98, 0.0, 0.92, 1.78], "volume_change_per_unit_strain": 0.8, "lowest_form": {"change_in_formation_energy_meV": [108, 121, 0, -129, -264], "mean_distance_from_Ge_to_its_1_nearest_Zn_Å": [2.266, 2.252, 2.256, 2.259, 2.261]}, "saddle": {"change_in_formation_energy_meV": [null, null, 0, null, null], "mean_distance_from_Ge_to_its_1_nearest_S_Å": [null, null, 2.211, null, null]}, "barrier_eV": [null, null, 0.624, null, null]}, "uniaxial_stress_along_[1 1 0]_unless_another_is_named": {"strain_%": [-1.0, 0.0, 1.0], "stress_GPa": [-0.99, 0.0, 0.96], "volume_change_per_unit_strain": 0.41, "lowest_form": {"direction": ["[1 -1 0]", null, "[1 1 0]"], "change_in_formation_energy_meV": [40, 0, -89], "mean_distance_from_Ge_to_its_1_nearest_Zn_Å": [2.257, 2.256, 2.259]}, "saddle": {"change_in_formation_energy_meV": [null, 0, null], "mean_distance_from_Ge_to_its_1_nearest_S_Å": [null, 2.211, null]}, "barrier_eV": [null, 0.624, null]}}, "run_times": ["r²SCAN relaxation and search for lower states of the perfect supercell, in the DFT code (256 atoms): 191 s on 32 vCPUs (AMD EPYC).", "r²SCAN relaxation and search for lower states, in the DFT code, 2 runs (257 atoms): 270 to 392 s each on 32 vCPUs (AMD EPYC 9755).", "r²SCAN relaxations and searches for lower states under strain of the perfect supercell, in the DFT code, 7 runs (256 atoms): 303 to 923 s each on 32 vCPUs (AMD EPYC, Intel Xeon).", "r²SCAN relaxations and searches for lower states under strain, in the DFT code (257 atoms): 2,152 s on 32 vCPUs (AMD EPYC 9755).", "r²SCAN saddle search and search for lower states, in the DFT code (257 atoms): 4,184 s on 32 vCPUs (AMD EPYC).", "r²SCAN saddle searches and searches for lower states under strain, in the DFT code (257 atoms): 8,784 s on 32 vCPUs (AMD EPYC 9755).", "HSE06 relaxation and search for lower states of the perfect supercell, in the DFT code (256 atoms): 50 s on one H200.", "HSE06 relaxation and search for lower states, in the DFT code (257 atoms): 59 s on one H100.", "HSE06 saddle search and search for lower states, in the DFT code (257 atoms): 565 s on one H100.", "PBEsol relaxation and search for lower states of the perfect supercell, in the DFT code (256 atoms): 278 s on 16 vCPUs (Intel Xeon).", "PBEsol relaxation and search for lower states, in the DFT code (257 atoms): 269 s on 16 vCPUs (Intel Xeon 6975P-C).", "PBEsol saddle search and search for lower states, in the DFT code (257 atoms): 2,413 s on 16 vCPUs (AMD EPYC 9755).", "DD-r²SCAN relaxation and search for lower states of the perfect supercell, in the DFT code (256 atoms): 86 s on one H200.", "DD-r²SCAN relaxation and search for lower states, in the DFT code (257 atoms): 93 s on one H100.", "DD-r²SCAN saddle search and search for lower states, in the DFT code (257 atoms): 1,241 s on one H100."]}